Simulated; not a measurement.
{"formula": "Rb2NaErF6", "space_group": "Fm-3m", "property": "dielectric response", "method": {"name": "r²SCAN perturbation theory, at 0 K", "program": "our DFT code", "known_error": "In our tests against measurements, in r²SCAN, electronic permittivities of main-group and closed-shell compounds were typically 4% too high (65 crystals), and static ones under 20 were 4% off (85, mostly measured at room temperature), but no tested crystal had 4f in the core without being an oxide."}, "notes": ["The indices and the reflectance, at normal incidence, hold well below the gap and above the vibrations, and the polarisability is by Clausius and Mossotti's relation.", "Tensors have x along a and y in the plane of a and b, and a Born tensor is that of the atom at its site's listed position, with a row for each direction of the field.", "The listed frequencies are harmonic, at Γ and transverse, with each degenerate set given once, and a negative one is imaginary. Stability away from Γ wasn't calculated.", "The remaining notes are on the crystal's structure and ground state.", "Er is calculated as trivalent, with its 4f electrons held in the core, so their moment and levels are left out. Its PAW file is pslibrary's, regenerated with an added f projector that was set by agreement with VASP.", "The gap in r²SCAN is usually too narrow, but the 4f levels that are left out, above all Pr's and Tb's, can really lie inside a wide gap, and make the real one narrower still."], "caution": "Some of these results are doubtful; see the notes after them.", "structure": {"cell": {"a": 8.78}, "sites": [["Rb", "8c", 0.25, 0.25, 0.25], ["Na", "4a", 0, 0, 0], ["Er", "4b", 0.5, 0.5, 0.5], ["F", "24e", 0.2569, 0, 0]], "relaxed_in": "r²SCAN", "starting_structure": "a calculated one from the Materials Project"}, "values": {"static_permittivity": 9.69, "electronic_permittivity": 2.06, "ionic_permittivity": 7.63, "refractive_index": 1.44, "principal_refractive_indices": [1.435, 1.435, 1.435], "birefringence": 0.0, "reflectance_below_the_gap": 0.032, "electronic_polarisability_Å3_per_formula_unit": 10.5, "static_permittivity_tensor": [[9.69, 0, 0], [0, 9.69, 0], [0, 0, 9.69]], "electronic_permittivity_tensor": [[2.06, 0, 0], [0, 2.06, 0], [0, 0, 2.06]], "born_charges_e": [{"site": "Rb", "mean": 1.21}, {"site": "Na", "mean": 1.12}, {"site": "Er", "mean": 3.34}, {"site": "F", "mean": -1.15, "tensor": [[-1.55, 0, 0], [0, -0.95, 0], [0, 0, -0.95]]}], "infrared_active_frequencies_cm-1": [74, 159, 234, 416], "permittivity_that_each_adds": [4.85, 2.14, 0.14, 0.49], "other_optical_frequencies_cm-1": [-27, 70, 107, 207, 417, 513], "highest_polar_longitudinal_frequency_cm-1": 475}, "ground_state": {"method": "r²SCAN", "program": "our DFT code", "energy_above_hull_meV_per_atom": 0, "magnetic_order_without_4f_moments": "none"}, "notes_on_the_results": {"notes": ["Of the 7.63 that the ions add to the mean permittivity, 4.85 comes from the vibration at 74 cm⁻¹ (kinetic energy 62% Rb, 22% F and 15% Er) and 2.14 from that at 159 cm⁻¹ (66% F and 31% Er).", "The lowest optical vibration's kinetic energy is 100% F, and the highest one's 100% F.", "The lowest frequency is too near zero to tell whether the crystal would distort, since for such a vibration a real one under 29 cm⁻¹ can't be told from an imaginary one.", "The structure's symmetry forbids piezoelectricity."]}, "run_times": {"this_property": ["Our DFT code, r²SCAN DFPT Γ-point phonons, permittivity and Born charges with their ground state (10 atoms, 4×4×4 k-mesh): 2.7 min on 4 vCPUs (AMD EPYC)."]}}